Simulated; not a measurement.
{"formula": "SmPtGa", "space_group": "Pnma", "property": "orbital make-up of the electronic states", "method": {"name": "r²SCAN, with Löwdin's projections of the states", "program": "our DFT code", "known_error": "In our tests on 61 crystals, our DFT code and VASP agreed within 0.05 eV on a centre and 1 point on a share nine times in ten, but another choice of orbitals often changes a share by 10 to 60% of itself, and typically moves a centre by 0.1 eV, or by 0.3 for an early metal's d and 0.7 for a metal's p."}, "notes": ["Our DFT code projects the states on free atoms' orbitals, made orthogonal by Löwdin's method, and our own script averages over energy, so counts and shares are approximate.", "A shell's centre is the mean energy of the middle 80% of its filled states, over all its element's atoms, and its marks are the means around their 10% and 90% points. Its count includes its share of the bonds, so a formally empty shell has one too.", "Energies are from the Fermi level, and states are counted down to −12 eV, or −17 for Sm 5d, Ga 4s and Ga 4p. A shell may have gaps between its marks, so its centre is a mean and needn't be a level. Weight in a distant band can pull a mark far out, and the centre too.", "Densities of states are of both spins, and are converged to about 5%, except beside narrow peaks and in dips. Those at the Fermi level are averaged over about 0.1 eV, so beside a steep edge they take in its tail.", "The rest of the states lies in shells that aren't named, such as most elements' outer s, or in no orbital, as between the atoms. Most metals' empty p shells aren't projected on, so their neighbours' counts and shares take in part of that weight.", "The d shell of Sm is wide enough to take in part of the neighbours' states, so its weight in the filled states and at the Fermi level can be too high.", "These states are calculated without spin–orbit coupling, which would split Pt 5d.", "The remaining notes are on the crystal's structure and ground state.", "Sm is calculated as trivalent, with its 4f electrons held in the core, so their moment and levels are left out. Its PAW file is pslibrary's, regenerated with an added f projector that was set by agreement with VASP.", "The ground state's values with spin–orbit coupling are our DFT code's without it, plus the changes that VASP finds in r²SCAN, since our DFT code can't add it with our PAW files that hold 4f electrons in the core."], "structure": {"cell": {"a": 7.074, "b": 4.456, "c": 7.671}, "sites": [["Sm", "4c", 0.0164, 0.25, 0.1981], ["Pt", "4c", 0.2827, 0.25, 0.9035], ["Ga", "4c", 0.1707, 0.25, 0.5766]], "relaxed_in": "r²SCAN", "starting_structure": "a calculated one from the Materials Project"}, "values": {"filled_shells": {"Sm 5d": {"electrons_per_atom": 2.1, "centre_eV": -2.76, "lower_mark_eV": -6.4, "upper_mark_eV": -0.4}, "Pt 5d": {"electrons_per_atom": 8.9, "centre_eV": -3.61, "lower_mark_eV": -4.7, "upper_mark_eV": -2.4}, "Ga 4s": {"electrons_per_atom": 1.2, "centre_eV": -6.7, "lower_mark_eV": -8.4, "upper_mark_eV": -2.0}, "Ga 4p": {"electrons_per_atom": 2.2, "centre_eV": -2.82, "lower_mark_eV": -5.5, "upper_mark_eV": -0.4}}, "states_at_the_fermi_level_per_eV_per_atom": 0.53, "mean_states_per_eV_per_atom_in_ranges_from_the_fermi_level": {"−1.5 to 0 eV": 0.5, "−0.3 to 0 eV": 0.49, "0 to 0.3 eV": 0.58, "0 to 1.5 eV": 0.5}, "shares_at_the_fermi_level_percent": {"Sm 5d": 37, "Ga 4p": 37, "Pt 5d": 13, "Ga 4s": 3, "the rest": 10}, "states_at_the_fermi_level_per_eV_per_atom_of_its_element": {"Sm 5d": 0.59, "Pt 5d": 0.2, "Ga 4s": 0.043, "Ga 4p": 0.59}}, "ground_state": {"method": "r²SCAN", "program": "our DFT code", "energy_above_hull_meV_per_atom": 0, "magnetic_order_without_4f_moments": "none"}, "notes_on_the_results": {"notes": ["Within 1.5 eV of the Fermi level the density of states, per eV and atom and averaged over about 0.1 eV, is highest (0.75) at the upper end of that range. Within 1.5 eV of the Fermi level it is lowest (0.22) at the lower end of that range."]}, "run_times": {"this_property": ["Our DFT code, r²SCAN single point with density of states (12 atoms, 200 k-points, 1,350-point k-mesh for the density of states): 36 s on 16 vCPUs (AMD EPYC)."]}}